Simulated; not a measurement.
{"formula": "Ba3Ta2S7", "space_group": "I4/mmm", "property": "optical response and colour of a metal", "method": {"name": "r²SCAN+rVV10", "program": "dft", "known_error": "In our tests on 21 metals, its reflectance near 633 nm missed the measured one by 4 percentage points in the median, but by 19 to 28 in copper, TiN and AuAl₂, and in an earlier test by 38 in VN."}, "notes": ["The spectrum is that of independent particles, without local fields or spin–orbit coupling. The free electrons' damping isn't calculated, but taken as 0.1 eV. The transitions between bands are smeared by 0.1 eV, and their lifetimes, which would smooth peaks and dips, are left out.", "A reflectance is a flat surface's at normal incidence, and the colour is that of its mirror reflection in daylight. They and ε are means over polarisations. The film is free-standing and has that mean ε, and the sunlight is AM1.5G. The sphere is far smaller than the wavelength, and a value for a range is a mean over photon energy. The dip is the lowest clear local minimum from 390 to 750 nm, and its place is only rough.", "The lowest plasmon is taken as the first energy at which ε₁ rises through zero with an ε₂ under 2, or under 5 if that zero is sharp. The strongest peak of energy loss can lie far higher."], "caution": "Some of these results are doubtful; see the notes after them.", "values": {"unscreened_plasma_energy_of_free_electrons_eV": 3.15, "least_unscreened_plasma_energy_over_polarisations_eV": 0.46, "polarisation_of_plasmon_and_onset": "across c", "lowest_plasmon_eV": 1.37, "interband_onset_eV": null, "width_of_clear_window_above_plasmon_eV": 0.56, "reflectance_percent": {"450 nm": 29, "550 nm": 22, "633 nm": 16, "650 nm": 15}, "permittivity_at_633_nm": {"ε1": 5.4, "ε2": 1.1}, "dip_in_reflectance": {"wavelength_nm": 700, "reflectance_percent": 9}, "interband_ε2": {"0.5 eV": 0.85, "0.75 eV": 2.5, "1 eV": 11, "1.25 eV": 8.9, "1.5 eV": 1.7, "2 eV": 1.1, "3 eV": 8.2, "5 eV": 4.5}, "colour_CIELAB": {"L*": 53, "a*": -1, "b*": -13, "C*": 13}, "sunlight_absorbed_by_an_opaque_piece_percent": 62, "daylight_through_a_10_nm_film_percent": 74, "width_of_hyperbolic_range_eV": 0.67, "absorption_of_a_small_sphere_in_water_um2_per_um3": {"400 to 700 nm": 5.7, "700 to 1350 nm": 19}, "mean_interband_ε2_from_800_to_2500_nm": 5.6}, "structure": {"cell": {"a": 4.808, "c": 25.351}, "sites": [["Ba", "2a", 0, 0, 0], ["Ba", "4e", 0, 0, 0.1832], ["Ta", "4e", 0, 0, 0.4044], ["S", "2b", 0, 0, 0.5], ["S", "4e", 0, 0, 0.3048], ["S", "8g", 0, 0.5, 0.0954]], "relaxed_in": "r²SCAN+rVV10", "starting_structure": "a calculated one from the Alexandria database"}, "ground_state": {"method": "r²SCAN+rVV10", "program": "dft", "energy_above_hull_meV_per_atom": 30, "magnetic_order": "none"}, "notes_on_the_results": {"notes": ["The free electrons' plasma energy is 3.15 eV (3.8 across c and 0.5 along c). The plasmon is given for light polarised across c, where the crystal conducts best. With the transitions between bands, the lowest plasmon lies at 1.37 eV, where that polarisation's ε₁ rises through zero and ε₂, with the free electrons' part, is 0.72. By axis, the lowest plasmons are: 1.37 eV across c and 1.73 eV along c.", "Up to 8 eV, the mean ε₂ of the transitions between bands has local peaks of 13 at 1.1 eV, 8.9 at 3.4 eV and 8.4 at 6.2 eV. For light polarised across c, the ε₂ of the transitions between bands is already over 1 at 0.3 eV, the lowest energy that is looked at, so no onset is given. But it falls under 1 higher up. Counting only energies below 5 eV, it stays there longest from 0.45 eV, and that stretch ends at 1.93 eV. It stays under 1 from the plasmon up to 1.93 eV, which is a clear window of 0.56 eV.", "At 633 nm, depending on the polarisation, it reflects 19% across c and 10% along c, a contrast of 9 points.", "Between 0.5 and 5 eV, a small sphere of it in water absorbs with its most prominent peak at 1.16 eV, where its cross-section for each volume is 68 μm² per μm³ and ε is −3.4 + 1.2i for the polarisation that absorbs most. The sphere's plasmon needs ε₁ near −3.5 and a small ε₂.", "From 0.3 eV, the lowest energy that is looked at, to 0.97 eV the crystal is hyperbolic: ε₁ is negative for one polarisation and positive for another, and in both larger in size than ε₂. The loss matters least at 0.71 eV, where ε is −22 + 4.3i across c and 27 + 5.1i along c. Its upper end is set by the positive ε₁, and just beyond it ε is 29 + 29i along c. The next widest such range is from 1.42 to 1.70 eV.", "Along the direction that has next to no free electrons, ε₁ is negative near 1.6 eV, just above a strong transition between bands. Local fields would move that resonance up, and its lifetime, which the smearing here gives no far tail, would weaken it. So a contrast, a colour or a hyperbolic range that rests on it is unreliable."]}, "run_times": {"this_property": ["r²SCAN+rVV10 single point with independent-particle optics (12 atoms, 243 k-points, 159 bands, k·p interpolation between the k-points): 75 s on 4 vCPUs (AMD EPYC)."]}}